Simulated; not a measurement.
{"formula": "Nb2O5", "space_group": "C2/c", "property": "point defect", "of": {"defect": "Ti on Nb's site"}, "method": {"name": "HSE06 supercell at one k-point, with the atoms relaxed from where r²SCAN left them after a search in PBEsol, and corrected for its size, with r²SCAN's changes of energy in a larger supercell of 168 atoms", "program": "VASP 6.6.1, with our DFT code for the band gap and the permittivities, and pydefect 0.10.1 for the correction", "known_error": "Only two deep acceptors' levels were checked, which were 0.06 and 0.13 eV deeper than measured; those tests had no larger supercell and no relaxation in the hybrid."}, "notes": ["Charges from +3 to −1 were calculated, in a supercell of 70 atoms whose images lie 9.7 Å apart. There, at one mean-value k-point, away from Γ, VASP relaxed 51 defect structures with PBEsol, and then, with r²SCAN, the best at each charge that the defect held. A relaxation stops, often at its first step in the second functional, once it is predicted to gain under 4 meV more in the first or 8 meV in the second, and that gain is counted. One that runs out of steps may have up to 50 meV left. The size correction (after Kumagai and Oba) uses a static permittivity of 17 to 58 by axis.", "Where Ti has a partly filled d or f shell, its levels are less sure, since its starting structures and spins are r²SCAN's, and a hybrid too can misplace such a shell.", "This Ti has no valence electron left to give once the defect's charge is −1, so at +3 the further holes are on the host's atoms, some of which may have formed a new bond. Only the nearest neighbours are listed, so longer bonds may be left out.", "In such a compound of Nb, HSE06's gap may be too wide as well as too narrow, and the levels' depths err with it.", "The remaining notes are on the crystal's structure and ground state.", "In a wide-gap oxide of Ti, V, Nb, Ta, Mo or W, the gap in r²SCAN is typically 0 to 15% below the measured edge of absorption, by our tests."], "caution": "Some of these results are doubtful; see the notes after them.", "structure": {"cell": {"a": 12.795, "b": 4.893, "c": 5.579, "beta": 104.56}, "sites": [["Nb", "8f", 0.1403, 0.2423, 0.251], ["O", "4e", 0, 0.1058, 0.25], ["O", "8f", 0.1099, 0.4453, 0.9733], ["O", "8f", 0.2055, 0.07, 0.6281]], "relaxed_in": "r²SCAN", "starting_structure": "a measured one from the Crystallography Open Database"}, "values": {"host_band_gap_eV": 4.1, "stable_charges": [3, 2, -1], "transition_levels": [{"charges": "+3/+2", "above_valence_band_eV": 1.13, "below_conduction_band_eV": 2.97}, {"charges": "+2/-1", "above_valence_band_eV": 1.24, "below_conduction_band_eV": 2.86}]}, "ground_state": {"method": "r²SCAN", "program": "our DFT code", "energy_above_hull_meV_per_atom": 0, "magnetic_order": "none"}, "notes_on_the_results": {"notes": ["VASP then relaxed the perfect cell and five of the defect's structures in HSE06, on the same lattice. The perfect cell's atoms moved by up to 0.05 Å, which gained 0.19 eV, and the defect's structures were given the same moves beforehand. The valence-band top is the perfect cell's highest level, moved by r²SCAN's step from its k-point to the true top. The gap of 4.10 eV is HSE06's by our DFT code on r²SCAN's structure, plus the 0.03 eV by which relaxing widened it at the cell's k-point.", "With r²SCAN, VASP also relaxed the states that are stable or nearly so in a larger supercell, of 168 atoms whose images lie 12.8 Å apart, and corrected them likewise. That changed their energies by +0.13 eV at +3, +0.10 eV at +2, +0.03 eV at +1, 0.00 eV at 0 and +0.03 eV at −1. HSE06 wasn't run in that cell, and its energies at those charges are given the same changes.", "As the Fermi level rises through the gap, the defect's charge goes from +3 to +2, then −1. (+3/+2) lies 1.13 eV above the valence-band top and 2.97 eV below the conduction-band bottom. (+2/−1) lies 1.24 eV above the valence-band top and 2.86 eV below the conduction-band bottom. It takes more than one electron at once (negative U), and there the charge +1 lies 0.12 eV higher and 0 lies 0.33 eV higher.", "Counting from the valence-band top, the study from r²SCAN's energies, in HSE06's gap of 4.07 eV on r²SCAN's structure, has (+3/+2) at 1.05 eV; (+2/−1) at 1.12 eV.", "At a charge of −1, it has 5 O at 1.75 to 2.09 Å, where Nb had 5 O at 1.78 to 2.12 Å. At a charge of +2, with one unpaired electron and 92% of the atoms' spin on two O, it has 6 O at 1.84 to 2.13 Å, where Nb had 5 O at 1.78 to 2.12 Å, and lies 0.5 Å off the site, and one O atom has moved 1.4 Å off its site. At a charge of +3, it has 5 O at 1.79 to 2.08 Å, where Nb had 5 O at 1.78 to 2.12 Å, and lies 0.5 Å off the site, and one O atom has moved 1.7 Å off its site.", "At a charge of +1 it can rearrange, but the best such structure that was found misses being stable by 0.12 eV where it comes nearest: it has 5 O at 1.77 to 2.12 Å, where Nb had 5 O at 1.78 to 2.12 Å, and one O atom has moved 0.7 Å off its site.", "The defect's own relaxation in HSE06 gained 0.11 eV at +3, 0.02 eV at +2, 0.02 eV at +1, 0.07 eV at 0 and 0.01 eV at −1.", "The following capture's numbers are only for information, and aren't settled, since one of its two states isn't counted as stable. At a charge of 0 the defect can capture an electron from the conduction-band bottom, which frees 3.20 eV. The atoms then move, by 2.8 amu^½ Å in mass-weighted distance, and give 1.35 eV to phonons, so the emission peaks at 1.85 eV. Of that relaxation, 0.33 eV is the correction for the cell's size, mostly for the ions' polarisation beyond it. The motion and its forces are only those within the cell. By the forces that set off that motion, the phonons' mean energy is 55 meV, and so the Huang–Rhys factor is 25. That makes the band 0.64 eV wide at half its height in the cold, and 0.72 eV at 300 K. The two states' parabolas cross 0.63 eV up, which is the classical barrier to capture without light. Any error in HSE06's gap passes into these energies. This capture is at the level (0/−1), 0.90 eV above the valence-band top and 3.20 eV below the conduction-band bottom. That isn't among the levels above, since the state at a charge of 0 misses being stable by 0.33 eV where it comes nearest. In that state, with one unpaired electron and 73% of the atoms' spin on one O, it has 5 O at 1.74 to 2.12 Å, where Nb had 5 O at 1.78 to 2.12 Å."]}, "run_times": {"this_property": ["Our DFT code, r²SCAN single point (14 atoms, 60 k-points): 4 s on 4 vCPUs (AMD EPYC).", "Our DFT code, HSE06 single point with band energies (14 atoms, 36 k-points, bands at 7 k-points): 54 s on 16 vCPUs (AMD EPYC).", "Our DFT code, r²SCAN single point with band energies (14 atoms, 120 k-points, bands at 4 k-points): 5 s on 4 vCPUs (AMD EPYC).", "Our DFT code, r²SCAN DFPT Γ-point phonons, permittivity and Born charges with their ground state (14 atoms, 60 k-points, 60-point k-mesh for the density and further k-points of its own for the field's response): 16 s on 16 vCPUs (AMD EPYC).", "pydefect, finite-size charge corrections, 61 runs: 2 to 6 s each on 4 vCPUs, summing to 2.2 min.", "Its runs, timed or not, include those on the perfect crystal, and the semilocal search for the defect's structures."]}}